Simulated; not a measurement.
{"guest": "S", "face": "Cu(100)", "about": "S on the face and between the atoms under it. That bears on whether it gathers at the face of a growing film of Cu, or is buried in it.", "coverage": "1 S atom in the cell, or 1.7 on each nm²", "method": "Plane-wave PAW DFT in VASP 6.6.1, with its usual datasets at 450 eV. rev-vdW-DF2 made the structures, from the proposals of the learned potential PET-MAD. RPBE, BEEF-vdW and r²SCAN+rVV10 are single points on those, with all lengths scaled to each one's own lattice. The face is an ideal one, in a small cell with no other defect, and energies are electronic unless they say otherwise. The slab is Cu63, 10.8 Å thick with its lowest 18 atoms held, in a cell of 0.59 nm² by 24.3 Å. Its k-mesh is 3×3 for structures and 7×7 for energies, which are extrapolated from a Gaussian smearing of 0.2 eV, and have a dipole correction. The slab's runs have no spin, and each state was tested for a magnet from one start in rev-vdW-DF2. Against rev-vdW-DF2's, lengths are +2.0% in RPBE, +1.6% in BEEF-vdW, -1.0% in r²SCAN+rVV10. A depth is measured from the surface that a ball of radius 4 Å traces as it rolls over the film's nuclei. An atom is on the face where that is negative, shallow down to 2.15 Å, and deep from there to 4.3 Å.", "search": "PET-MAD relaxed 38 starts of the atom, on the face and under it, and found 4 minima that leave the other atoms on their sites. DFT relaxed the lowest few of each zone. A zone's state is the lowest that ended there. Any structure in which whole planes of the film had slid was set aside, even if lower, since these values are for the unfaulted film. PET-MAD then tried 26 bands between near minima, and 48 pushes of the atom. A top is the highest saddle that DFT converged on the lowest route that was found between two states, and was followed down on both sides. A route may begin at any site on the face whose depth is less than −0.8 Å, since moves along the face are taken to be easier. A lower state or route may exist, and a hop this near the face needn't have the bulk's barrier.", "known_errors": ["Our check against measurements, mostly quoted ones, had only lone atoms in pure metals, with no halogen and only two on a lattice site. It added the interstitials' zero-point energies. For the deepest H's energy against the enthalpy of solution in the bulk, in 14 cases (H), rev-vdW-DF2 was off by a mean 0.11 eV (24% of their mean size), and by 21% in the changes between them, which met our mark. The first figure is 42% in RPBE, 52% in BEEF-vdW and 23% in r²SCAN+rVV10. For the face's state against the deepest, beside the enthalpy of segregation, in 15 cases (C, S, Si and H), rev-vdW-DF2 was off by a mean 0.29 eV (23% of their mean size), and by 56% in the changes between them, which missed our mark. The first figure is 25% in RPBE, 25% in BEEF-vdW and 30% in r²SCAN+rVV10. Those on a lattice site were off by 0.70 eV (50%) and 0.75 eV (79%), against measurements that we had marked beforehand as weak.", "For the barriers against measured ones, most of which are of diffusion in the bulk and were set beside the inner hop's, in 15 cases (C, H, N and O), rev-vdW-DF2 was off by a mean 0.24 eV (18% of their mean size), and by 34% in the changes between them, which missed our mark. The first figure is 17% in RPBE, 19% in BEEF-vdW and 19% in r²SCAN+rVV10.", "In random samples, the differences between a case's states and tops moved by a mean 0.01 eV (1% of their mean size) and at most 0.10 eV, in 174 cases, with two more k-points each way in rev-vdW-DF2. Lone atoms' formation energies then moved by a mean 0.01 eV (1% of their mean size) and at most 0.14 eV, in 171 cases. The Bader charges' grid wasn't tested.", "Our DFT code, a second code with its own datasets, differed on the energies between states and tops by a mean 0.02 eV (1% of their mean size) and at most 0.14 eV, in 122 cases, and in r²SCAN+rVV10 by a mean 0.02 eV (1% of their mean size) and at most 0.15 eV, in 122 cases. It didn't repeat the formation energies.", "On lattice sites, a larger slab moved those differences in rev-vdW-DF2 by a mean 0.11 eV (13% of their mean size) and at most 0.53 eV, in 18 cases, and the formation energies by a mean 0.09 eV (5% of their mean size) and at most 0.59 eV, in 20 cases.", "Between the atoms, a larger slab moved those differences in rev-vdW-DF2 by a mean 0.08 eV (4% of their mean size) and at most 0.37 eV, in 9 cases, and the formation energies by a mean 0.05 eV (4% of their mean size) and at most 0.20 eV, in 9 cases.", "With three times the starts, on the same potential, 1 of 119 states and 1 of 15 tops were new or over 0.05 eV lower."], "states": {"on the face": {"formation_energy_eV": {"from": "H2S less H2, in the gas", "rev-vdW-DF2": -1.84, "RPBE": -1.36, "BEEF-vdW": -1.58, "r²SCAN+rVV10": -2.05, "range": "0.69 eV, 40% of their mean size", "signs": "agree"}, "in_rev-vdW-DF2": {"depth_Å": -1.79, "height_over_the_clean_face's_outermost_atoms_Å": 1.42, "nearest_neighbours_Å": {"Cu": [2.28, 2.28, 2.28, 2.28]}, "bader_charge_e": -0.59, "largest_move_of_a_film_atom_Å": 0.1, "strain_energy_of_the_film_without_its_guests_on_the_structures_mesh_eV": 0.1, "wavenumbers_cm-1": "206 212 267", "it_and_its_neighbours_Å": "S 0.00 0.00 1.42; Cu -1.31 1.31 0.09; Cu 1.31 1.31 0.09; Cu 1.31 -1.31 0.08; Cu -1.31 -1.31 0.09"}}, "shallow": "No minimum was found that leaves the other atoms on their sites. DFT's starts there ended 1 on the face and 1 with one of the film's atoms moved by over 1.5 Å. The lowest structure at that depth, with one of the film's atoms moved by over 1.5 Å, lies +3.04 eV from the state on the face, in rev-vdW-DF2 on the structures' mesh.", "deep": {"formation_energy_eV": {"from": "H2S less H2, in the gas", "rev-vdW-DF2": 2.3, "RPBE": 2.56, "BEEF-vdW": 2.25, "r²SCAN+rVV10": 2.63, "range": "0.38 eV, 16% of their mean size", "signs": "agree"}, "energy_over_that_on_the_face_eV": {"rev-vdW-DF2": 4.13, "RPBE": 3.92, "BEEF-vdW": 3.83, "r²SCAN+rVV10": 4.67, "range": "0.84 eV, 20% of their mean size", "signs": "agree"}, "in_rev-vdW-DF2": {"depth_Å": 3.68, "height_over_the_clean_face's_outermost_atoms_Å": -3.82, "nearest_neighbours_Å": {"Cu": [2.09, 2.15, 2.15, 2.16, 2.16, 2.42]}, "bader_charge_e": -0.64, "largest_move_of_a_film_atom_Å": 0.55, "strain_energy_of_the_film_without_its_guests_on_the_structures_mesh_eV": 2.42, "wavenumbers_cm-1": "326 329 350", "it_and_its_neighbours_Å": "S 0.00 0.00 -3.82; Cu -0.03 -0.03 -5.91; Cu 1.45 1.46 -3.21; Cu 1.45 -1.47 -3.22; Cu -1.48 1.45 -3.22; Cu -1.47 -1.46 -3.23; Cu -0.02 -0.01 -1.41"}}}, "barriers": {"rates": "By transition-state theory for one atom, at kT/h over the highest in free energy of the top and the two states, with no tunnelling or count of equivalent paths. Only that atom vibrates, harmonically and as in rev-vdW-DF2, with modes under 50 cm⁻¹ raised to that. At a top it has the two modes across its own motion.", "°C": [200, 300, 400], "from the face to the deep state": {"route": "PET-MAD's route has 4 saddles, of which DFT tried the highest 1.", "inward": {"barrier_eV": {"rev-vdW-DF2": 4.24, "RPBE": 4.0, "BEEF-vdW": 3.9, "r²SCAN+rVV10": 4.8, "range": "0.90 eV, 21% of their mean size"}, "rev-vdW-DF2_zero_point_change_to_the_top_eV": 0.0, "rev-vdW-DF2_prefactor_at_300_°C_per_s": "2.6e+12", "log10_rate_constant_per_s": {"rev-vdW-DF2": [-32.8, -24.9, -19.3], "RPBE": [-30.3, -22.8, -17.6], "BEEF-vdW": [-29.2, -21.9, -16.8], "r²SCAN+rVV10": [-38.8, -29.8, -23.6], "range": [9.6, 7.9, 6.8]}}, "outward": {"barrier_eV": {"rev-vdW-DF2": 0.1, "RPBE": 0.08, "BEEF-vdW": 0.08, "r²SCAN+rVV10": 0.13, "range": "0.05 eV, of values near zero"}, "rev-vdW-DF2_zero_point_change_to_the_top_eV": -0.02, "rev-vdW-DF2_prefactor_at_300_°C_per_s": "5.9e+12", "log10_rate_constant_per_s": {"rev-vdW-DF2": [11.8, 12.0, 12.1], "RPBE": [12.1, 12.2, 12.3], "BEEF-vdW": [12.1, 12.2, 12.3], "r²SCAN+rVV10": [11.6, 11.8, 12.0], "range": [0.5, 0.4, 0.3]}}, "top_in_rev-vdW-DF2": {"depth_Å": 3.26, "height_over_the_clean_face's_outermost_atoms_Å": -3.41, "nearest_neighbours_Å": {"Cu": [2.12, 2.13, 2.13, 2.13, 2.18, 2.21]}, "bader_charge_e": -0.65, "largest_move_of_a_film_atom_Å": 0.55, "strain_energy_of_the_film_without_its_guests_on_the_structures_mesh_eV": 2.22, "wavenumbers_cm-1": "373 376", "it_and_its_neighbours_Å": "S 0.00 0.00 -3.41; Cu -1.50 -1.50 -3.39; Cu -1.49 1.51 -3.40; Cu 1.51 -1.49 -3.39; Cu 1.50 1.50 -3.40; Cu 0.01 0.01 -5.60; Cu 0.02 0.02 -1.20"}, "minima_on_its_two_sides_in_rev-vdW-DF2": {"outer": {"is": "with one of the film's atoms moved by over 1.5 Å", "depth_Å": 0.84, "eV_against_the_top_on_the_structures_mesh": -1.16}, "inner": {"is": "deep", "depth_Å": 3.68, "eV_against_the_top_on_the_structures_mesh": -0.1}}}}, "run_times": ["rev-vdW-DF2 single points on a crystal at several volumes in VASP (1 atoms): 406 s on 16 vCPUs (AMD EPYC).", "RPBE single points on a crystal at several volumes in VASP (1 atoms): 24 s on 16 vCPUs (AMD EPYC).", "BEEF-vdW single points on a crystal at several volumes in VASP (1 atoms): 333 s on 16 vCPUs (AMD EPYC).", "r²SCAN+rVV10 single points on a crystal at several volumes in VASP (1 atoms): 81 s on 16 vCPUs (AMD EPYC).", "a search with the learned potential PET-MAD, 5 runs (63 to 64 atoms): 29 to 2,718 s each on 16 vCPUs (AMD EPYC, Intel Xeon).", "rev-vdW-DF2 relaxation of a slab in VASP, with the learned potential PET-MAD choosing the steps, 9 runs (63 to 64 atoms): 686 to 2,791 s each on 16 vCPUs (AMD EPYC, Intel Xeon).", "rev-vdW-DF2 single point on a slab in VASP, with Bader's charges by critic2, 4 runs (63 to 64 atoms): 1,113 to 1,819 s each on 16 vCPUs (AMD EPYC, Intel Xeon).", "RPBE, BEEF-vdW and r²SCAN+rVV10 single points on a slab in VASP, 4 runs (63 to 64 atoms): 4,272 to 8,203 s each on 16 vCPUs (AMD EPYC).", "rev-vdW-DF2 test for spin in VASP (63 atoms): 1,705 s on 16 vCPUs (AMD EPYC).", "rev-vdW-DF2 test for spin, force constants of a guest, and single point without it in VASP, 3 runs (64 atoms): 1,919 to 2,442 s each on 16 vCPUs (AMD EPYC).", "rev-vdW-DF2 search for a saddle in VASP, with the learned potential PET-MAD choosing the steps, 2 runs (64 atoms): 1,348 to 1,411 s each on 16 vCPUs (AMD EPYC).", "rev-vdW-DF2 relaxations from a saddle's two sides in VASP, with the learned potential PET-MAD choosing the steps (64 atoms): 2,091 s on 16 vCPUs (AMD EPYC).", "rev-vdW-DF2 band between two minima in VASP, with the learned potential PET-MAD choosing the steps (64 atoms): 12,763 s on 32 vCPUs (AMD EPYC).", "rev-vdW-DF2 relaxation of a molecule, and its single points in four functionals, in VASP, 2 runs (2 to 3 atoms): 132 to 206 s each on 16 vCPUs (AMD EPYC)."]}